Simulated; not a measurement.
{"formula": "Ca2Au5Si2", "space_group": "P4/mmm", "property": "plasma frequency and Fermi velocity", "method": {"name": "r²SCAN", "program": "The DFT code and BoltzTraP2 26.3.1", "known_error": "In our tests on 28 metals, its plasma frequencies missed the measured ones by 13% in the median and were mostly too high, most of all in the magnets Fe and FeSn, at 1.7 and 2.6 times the measured."}, "notes": ["BoltzTraP2 interpolated the bands from 726 irreducible k-points. The sums over the Fermi surface are at 300 K, without spin–orbit coupling. The plasma frequency is Drude's, unscreened. All electrons are taken to have one mean free path λ, which isn't calculated. Correlations that make electrons heavier are left out."], "values": {"plasma_frequency_eV": 5.42, "rms_fermi_velocity_1e5_m_per_s": 8.7, "resistivity_times_mean_free_path_1e-16_ohm_m2": 15.1, "lowest_plasma_frequency_eV": 5.03, "highest_plasma_frequency_eV": 5.6, "resistivity_times_mean_free_path_along_best_axis_1e-16_ohm_m2": 14.2, "resistivity_times_mean_free_path_along_worst_axis_1e-16_ohm_m2": 17.4}, "structure": {"cell": {"a": 4.437, "c": 8.843}, "sites": [["Ca", "1a", 0, 0, 0], ["Ca", "1b", 0, 0, 0.5], ["Au", "1c", 0.5, 0.5, 0], ["Au", "4i", 0, 0.5, 0.2372], ["Si", "2h", 0.5, 0.5, 0.3645]], "relaxed_in": "r²SCAN", "starting_structure": "a calculated one from the Alexandria database"}, "ground_state": {"method": "r²SCAN", "program": "dft", "energy_above_hull_meV_per_atom": 55, "magnetic_order": "none"}, "notes_on_the_results": {"notes": ["The plasma frequency is 5.60 eV in the ab plane and 5.03 along c, with a root mean square of 5.42. On their own k-mesh, these sums have 0.29 states per eV and atom at the Fermi level.", "The resistivity times λ is 14.2 × 10⁻¹⁶ Ω m² in the ab plane and 17.4 along c, with a harmonic mean of 15.1."]}, "run_times": {"this_property": ["r²SCAN single point with band energies (9 atoms, 294 k-points, bands at 56 k-points): 16 s on 4 vCPUs (AMD EPYC).", "r²SCAN single point with band energies, 6 runs (9 atoms, 294 k-points): from 8 s (bands at 320 k-points) to 17 s (bands at 726 k-points) on 16 vCPUs, summing to 66 s.", "BoltzTraP2, band interpolation and Boltzmann transport, 4 runs (9 atoms, 6 bands): from 13 s (56 irreducible k-points) to 25 s (726 irreducible k-points) on 4 vCPUs (AMD EPYC), summing to 74 s.", "Together these used 24 vCPU-minutes."]}}